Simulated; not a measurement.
{"material": "amorphous Si₆₂H₃₈ at 1.868 g/cm³", "nominal_atomic_percent": {"H": 38.0, "Si": 62.0}, "how_its_cells_were_made": "Learned potentials (NEPs) cooled 6 melts of about 137 atoms (starting temperature 2000 to 2500 K) at 4.3 to 340 K/ps, at the stated density. Of several coolings of each, the amorphous one of lowest energy was annealed by the learned potential PET-MAD. The amorphous ones were 6 from NEP89. VASP, in r²SCAN+rVV10 without spin, then relaxed each glass's atoms at 0 K. Springs hindered gas molecules from forming while it was hot. The density is an input. So fast a quench leaves far more dangling bonds than a real film has, and the composition may really crystallise or unmix.", "cell": "Number 2 of 6. One cell's values scatter about the glass's.", "atoms_in_the_cell": {"H": 52, "Si": 85}, "structure": {"method": "A learned potential's quench, last relaxed in r²SCAN+rVV10 by our DFT code.", "cubic_cell_side_angstrom": 12.944, "positions_angstrom": {"H": [[7.2, 3.16, 5.12], [1.79, 9.41, 6.72], [8.38, 2.57, 0.58], [10.11, 5.83, 11.04], [12.44, 9.87, 5.86], [1.3, 3.43, 2.11], [2.73, 12.82, 1.06], [9.4, 0.57, 8.49], [9.74, 11.39, 3.48], [7.66, 9.89, 6.32], [4.59, 3.87, 2.56], [5.46, 0.05, 5.45], [6.54, 1.63, 12.29], [9.05, 7.92, 9.25], [9.26, 12.61, 1.88], [8.45, 2.78, 8.27], [8.59, 4.78, 9.96], [8.67, 5.9, 7.19], [8.09, 7.63, 6.42], [6.12, 8.99, 2.87], [10.77, 11.34, 9.0], [6.54, 11.75, 7.21], [7.63, 1.27, 9.97], [4.39, 10.28, 9.89], [2.65, 4.85, 3.42], [6.07, 0.02, 10.61], [11.21, 7.73, 10.09], [9.1, 3.84, 6.12], [2.96, 7.33, 5.52], [7.32, 3.23, 11.17], [10.12, 10.97, 5.84], [5.11, 1.22, 7.49], [10.08, 7.67, 12.35], [6.27, 3.59, 7.62], [10.37, 9.01, 6.96], [5.01, 12.46, 1.01], [1.39, 5.71, 4.7], [11.38, 5.27, 9.15], [5.94, 8.09, 6.78], [8.07, 10.14, 9.43], [10.15, 9.52, 11.23], [9.45, 12.55, 10.63], [5.62, 10.9, 11.71], [2.65, 7.06, 2.55], [5.37, 5.27, 4.74], [4.49, 0.6, 12.37], [11.11, 3.11, 8.31], [9.44, 0.88, 6.29], [11.73, 1.94, 9.96], [3.28, 1.96, 1.95], [7.34, 11.68, 4.89], [5.87, 3.64, 0.27]], "Si": [[11.1, 5.97, 2.64], [12.64, 7.78, 10.5], [12.29, 3.43, 7.48], [4.96, 4.3, 12.23], [2.61, 7.08, 12.15], [7.51, 5.09, 2.62], [3.11, 10.05, 7.02], [3.58, 11.2, 3.43], [10.54, 2.54, 10.65], [11.7, 5.28, 6.25], [1.48, 12.18, 3.93], [0.47, 1.31, 12.29], [4.99, 3.94, 8.31], [10.78, 4.51, 0.91], [10.67, 11.61, 4.62], [2.32, 9.76, 2.06], [2.13, 10.85, 11.64], [11.12, 1.36, 12.6], [9.4, 5.29, 6.05], [5.69, 9.77, 12.68], [1.52, 7.11, 5.16], [0.38, 12.91, 8.04], [5.91, 8.33, 4.21], [5.97, 8.04, 8.26], [9.74, 8.55, 4.09], [4.56, 10.04, 5.19], [11.83, 4.37, 4.1], [12.57, 1.42, 6.36], [5.0, 6.12, 9.11], [7.73, 2.97, 3.73], [4.49, 2.92, 10.36], [0.34, 11.13, 1.86], [0.86, 8.58, 3.45], [9.14, 6.28, 3.89], [1.16, 0.94, 10.08], [12.18, 10.97, 8.66], [2.14, 3.05, 10.25], [0.16, 10.06, 10.61], [5.5, 6.09, 3.5], [10.07, 2.64, 3.81], [7.8, 8.68, 9.56], [1.38, 3.52, 12.41], [3.03, 3.5, 7.09], [11.84, 9.21, 7.12], [4.31, 2.46, 2.93], [7.02, 8.1, 11.72], [6.01, 6.07, 11.18], [0.03, 7.17, 6.92], [10.56, 0.91, 5.31], [4.75, 0.64, 10.9], [8.83, 7.57, 0.22], [7.35, 1.49, 0.57], [1.01, 6.57, 8.94], [12.35, 7.78, 1.8], [11.2, 10.32, 11.92], [6.34, 1.39, 2.66], [11.28, 9.8, 1.23], [0.19, 2.83, 2.91], [3.69, 1.21, 7.02], [8.43, 12.39, 0.65], [12.51, 4.93, 12.32], [3.05, 7.21, 9.8], [1.12, 1.45, 4.55], [10.08, 12.33, 11.97], [7.89, 8.71, 5.42], [3.05, 5.01, 0.3], [2.61, 12.23, 7.75], [11.13, 2.36, 1.76], [3.23, 2.34, 5.04], [4.07, 9.16, 8.96], [9.04, 9.22, 1.96], [1.48, 12.44, 0.34], [11.08, 4.82, 10.54], [2.96, 12.38, 10.07], [3.34, 9.2, 12.94], [0.3, 7.09, 12.64], [12.8, 10.61, 4.3], [6.14, 11.71, 5.77], [5.53, 12.11, 2.37], [7.79, 4.64, 11.2], [7.12, 10.61, 1.43], [8.6, 5.23, 0.45], [1.27, 4.26, 8.51], [3.37, 5.75, 2.49], [8.84, 1.73, 9.24]]}}, "density": {"method": "It's an input.", "g_per_cm3": 1.87}, "pressure": {"method": "The static pressure at that density, in r²SCAN+rVV10 by our DFT code.", "known_error": "It was within 1.5 GPa of VASP's in 19 films. It depends on the quench, and isn't a prediction of a deposited film's stress.", "gpa": 1.5}, "thermal_conductivity": {"method": "Calculated by the harmonic theory of Allen and Feldman, in r²SCAN+rVV10 without spin, by our plane-wave PAW DFT code. That relaxed the cell's atoms again at its volume, to 0.003 eV/Å, and found its force constants by perturbation theory, at 500 eV and the k-point (¼, ¼, ¼). They were interpolated to 4×4×4 wavevectors, with the long-ranged forces of the Born charges. A mode's diffusivity sums its couplings to the others by the heat flux, and we gave that sum's delta function a Gaussian's standard deviation of 1.1 meV, which is four spacings of the lower half of the modes. The modes have Bose–Einstein statistics, and the structure is frozen at every temperature. Anharmonicity, the long free paths of sound waves, any electrons' heat and a film's interfaces are left out.", "known_error": "It failed its check, and can read far too low. For 17 films of silicon nitride, silicon and carbon at room temperature, it gave a median 0.7 of the measured value, and 0.4 to 1.0 for eight in ten. It told them apart no better than one constant does. Hydrogenated silicon came out at a third of the measured value, and a bulk diamond-like carbon at under a tenth. Three carbon films read 0.8 to 1.5 at room temperature, and 0.4 to 0.9 at 100 K.", "at_300_k_w_per_m_k": 0.47, "along_x_y_and_z_at_300_k_w_per_m_k": [0.422, 0.545, 0.443], "by_temperature_w_per_m_k": {"100 K": 0.295, "150 K": 0.371, "200 K": 0.419, "250 K": 0.45, "300 K": 0.47, "400 K": 0.494, "500 K": 0.507, "600 K": 0.515}}, "dielectric_response": {"method": "Perturbation theory in r²SCAN+rVV10 by our DFT code, on a shifted 2×2×2 mesh, with the ions' part from the harmonic modes at Γ. One soft mode can dominate that part in a cell.", "known_error": "These weren't checked against measurements, and defect levels in a quenched cell's gap can inflate them. In 16 cells the electronic constant was a median 7% above that of a method in VASP, and the static one 11%.", "electronic_dielectric_constant": 9.04, "static_dielectric_constant": 10.5, "mean_born_charges_e": {"H": -0.58, "Si": 0.35}}, "run_times": ["r²SCAN+rVV10 relaxation, perturbation theory with a field and Allen–Feldman sums in our DFT code (137 atoms): 1,824 s on 16 vCPUs (AMD EPYC)."]}